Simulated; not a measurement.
{"formula": "BaNi2Rh", "space_group": "R-3m", "property": "optical response and colour of a metal", "method": {"name": "r²SCAN", "program": "dft", "known_error": "In our tests on 21 metals, its reflectance near 633 nm missed the measured one by 4 percentage points in the median, but by 19 to 28 in copper, TiN and AuAl₂, and in an earlier test by 38 in VN."}, "notes": ["The spectrum is that of independent particles, without local fields or spin–orbit coupling. The free electrons' damping isn't calculated, but taken as 0.1 eV. The transitions between bands are smeared by 0.1 eV, and their lifetimes, which would smooth peaks and dips, are left out.", "These are the figures of the magnetic order that is given, and can change much with that order. The plasma energy and colour can be far off if the moments are false.", "The lowest plasmon is taken as the first energy at which ε₁ rises through zero with an ε₂ under 2, or under 5 if that zero is sharp. The strongest peak of energy loss can lie far higher."], "caution": "The crystal's structure or ground state is in some doubt; see the notes after the results.", "structure": {"cell": {"a": 4.2, "c": 16.181}, "sites": [["Ba", "3a", 0, 0, 0], ["Ni", "6c", 0, 0, 0.181], ["Rh", "3b", 0, 0, 0.5]], "relaxed_in": "r²SCAN", "starting_structure": "a calculated one from the Alexandria database"}, "values": {"unscreened_plasma_energy_of_free_electrons_eV": 2.75, "least_unscreened_plasma_energy_over_polarisations_eV": 0.49, "polarisation_of_plasmon_and_onset": "across c", "lowest_plasmon_eV": 7.07, "interband_onset_eV": null, "reflectance_percent": {"450 nm": 55, "550 nm": 57, "633 nm": 59, "650 nm": 60}, "permittivity_at_633_nm": {"ε1": -3.1, "ε2": 14}, "interband_ε2": {"0.5 eV": 37, "0.75 eV": 41, "1 eV": 63, "1.25 eV": 32, "1.5 eV": 21, "2 eV": 14, "3 eV": 11, "5 eV": 4.7}, "plasmonic_quality_−ε1/ε2_at_633_nm": 0.22, "colour_CIELAB": {"L*": 80, "a*": 0, "b*": 2, "C*": 3}, "sunlight_absorbed_by_an_opaque_piece_percent": 40, "daylight_through_a_10_nm_film_percent": 26, "width_of_hyperbolic_range_eV": 0.0, "absorption_of_a_small_sphere_in_water_um2_per_um3": {"400 to 700 nm": 16, "700 to 1350 nm": 2.8}, "mean_interband_ε2_from_800_to_2500_nm": 40}, "ground_state": {"method": "r²SCAN", "program": "dft", "energy_above_hull_meV_per_atom": 45, "magnetic_order": "antiferromagnetic", "kind_of_order_is_decided_in_this_method": false}, "notes_on_the_results": {"notes": ["A reflectance is a flat surface's at normal incidence, and the colour is that of its mirror reflection in daylight. They and ε are means over polarisations. The film is free-standing, and the sunlight is AM1.5G. The sphere is far smaller than the wavelength, and a value for a range is a mean over photon energy.", "The crystal is so anisotropic that the film is calculated from the whole tensor of ε, and not from its mean. The film's value is the daylight that passes through flat grains which are much wider than the wavelength, averaged over all their orientations, for unpolarised light that falls face on. A single crystal 10 nm thick would pass 23 to 30%, depending on its orientation. A film whose grains are far smaller than its thickness would pass 28%, by Bruggeman's effective medium. We haven't tested either model of the grains against a measured film, and grains of a size between them can give a value outside both.", "The free electrons' plasma energy is 2.75 eV (3.4 across c and 0.5 along c). The plasmon is given for light polarised across c, where the crystal conducts best. That polarisation's ε₁ first rises through zero at 0.54 eV, but with an ε₂ of 61 that is too damped to count as a plasmon. The lowest zero that is sharp, or has little loss, is the plasmon at 7.07 eV. By axis, the lowest plasmons are: 7.07 eV (a zero at 0.54 eV is too damped) across c and none under 8 eV along c.", "Up to 8 eV, the mean ε₂ of the transitions between bands has a local peak of 63 at 1.0 eV. For light polarised across c, the ε₂ of the transitions between bands is already over 1 at 0.3 eV, the lowest energy that is looked at, so no onset is given. A clear window, in which it stays under 1 just above the plasmon, is looked for only where the plasmon lies under 5 eV.", "At 633 nm, by axis, ε is −12 + 16i across c and 15 + 11i along c. Depending on the polarisation, it reflects 68% across c and 41% along c, a contrast of 27 points.", "The absorption of a small sphere of it in water has no strong, clear peak between 0.5 and 5 eV, but rises to 124 μm² per μm³ by 5 eV. The sphere's plasmon needs ε₁ near −3.5 and a small ε₂.", "From 0.98 eV to 3.77 eV, ε₁ is negative for one polarisation and positive for another, and that is the widest of several such stretches. But to count as hyperbolic it has to be larger in size than ε₂ in both, and no such range is 0.05 eV wide. Within that stretch it comes nearest at 1.68 eV, where ε is −19 + 20i across c and 17 + 8.0i along c.", "The remaining notes are on the crystal's structure and ground state.", "The magnetic order is undecided, since the lowest states are too close to rank with confidence. DFT often gives a metal weak moments that the real one lacks, so this one's may not be real."]}, "run_times": {"this_property": ["r²SCAN single point with independent-particle optics (8 atoms, 1,600 k-points, 152 bands, k·p interpolation between the k-points, spin-polarised): 1.9 min on 16 vCPUs (AMD EPYC)."]}}